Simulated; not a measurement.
{"formula": "Ir3Te2Se4", "space_group": "C2/m", "property": "orbital make-up of the electronic states", "method": {"name": "r²SCAN, with Löwdin's projections of the states", "program": "our DFT code", "known_error": "In our tests on 61 crystals, our DFT code and VASP agreed within 0.05 eV on a centre and 1 point on a share nine times in ten, but another choice of orbitals often changes a share by 10 to 60% of itself, and typically moves a centre by 0.1 eV, or by 0.3 for an early metal's d and 0.7 for a metal's p."}, "notes": ["Our DFT code projects the states on free atoms' orbitals, made orthogonal by Löwdin's method, and our own script averages over energy, so counts and shares are approximate.", "A shell's centre is the mean energy of the middle 80% of its filled states, over all its element's atoms, and its marks are the means around their 10% and 90% points. Its count includes its share of the bonds, so a formally empty shell has one too.", "Energies are from the Fermi level, and states are counted down to −12 eV, or −17 for Te 5s, Te 5p and Se 4p. A shell may have gaps between its marks, so its centre is a mean and needn't be a level. Weight in a distant band can pull a mark far out, and the centre too.", "Densities of states are of both spins, and are converged to about 5%, except beside narrow peaks and in dips. Those at the Fermi level are averaged over about 0.1 eV, so beside a steep edge they take in its tail.", "The rest of the states lies in shells that aren't named, such as most elements' outer s, or in no orbital, as between the atoms. Most metals' empty p shells aren't projected on, so their neighbours' counts and shares take in part of that weight.", "These states are calculated without spin–orbit coupling, which would split Ir 5d, Se 4p and Te 5p."], "values": {"filled_shells": {"Ir 5d": {"electrons_per_atom": 7.8, "centre_eV": -3.22, "lower_mark_eV": -5.7, "upper_mark_eV": -1.2}, "Te 5s": {"electrons_per_atom": 1.8, "centre_eV": -12.68, "lower_mark_eV": -14.0, "upper_mark_eV": -8.2}, "Te 5p": {"electrons_per_atom": 3.9, "centre_eV": -4.68, "lower_mark_eV": -7.2, "upper_mark_eV": -1.6}, "Se 4p": {"electrons_per_atom": 4.3, "centre_eV": -3.82, "lower_mark_eV": -6.4, "upper_mark_eV": -1.0}}, "states_at_the_fermi_level_per_eV_per_atom": 0.25, "mean_states_per_eV_per_atom_in_ranges_from_the_fermi_level": {"−1.5 to 0 eV": 0.54, "−0.3 to 0 eV": 0.2, "0 to 0.3 eV": 0.25, "0 to 1.5 eV": 0.37}, "shares_at_the_fermi_level_percent": {"Se 4p": 45, "Ir 5d": 36, "Te 5p": 9, "Te 5s": 2, "the rest": 7}, "states_at_the_fermi_level_per_eV_per_atom_of_its_element": {"Ir 5d": 0.27, "Te 5s": 0.022, "Te 5p": 0.1, "Se 4p": 0.25}}, "structure": {"cell": {"a": 19.025, "b": 3.852, "c": 5.27, "beta": 92.65}, "sites": [["Ir", "2a", 0, 0, 0], ["Ir", "4i", 0.3367, 0, 0.5147], ["Te", "4i", 0.4529, 0, 0.2819], ["Se", "4i", 0.1234, 0, 0.2109], ["Se", "4i", 0.2203, 0, 0.7255]], "relaxed_in": "r²SCAN", "starting_structure": "a calculated one from the Open Quantum Materials Database"}, "ground_state": {"method": "r²SCAN", "program": "our DFT code", "energy_above_hull_meV_per_atom": 25, "magnetic_order": "none"}, "notes_on_the_results": {"notes": ["Within 1.5 eV of the Fermi level the density of states, per eV and atom and averaged over about 0.1 eV, is highest (1.04) at −0.85 eV. Within 1.5 eV of the Fermi level it is lowest (0.048) at +0.55 eV."]}, "run_times": {"this_property": ["Our DFT code, r²SCAN single point with density of states (9 atoms, 700 k-points, 3,757-point k-mesh for the density of states): 82 s on 16 vCPUs (AMD EPYC)."]}}